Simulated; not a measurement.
{"formula": "SrSnSiO5", "space_group": "C2/c", "property": "orbital make-up of the electronic states", "method": {"name": "r²SCAN, with Löwdin's projections of the states", "program": "our DFT code", "known_error": "In our tests on 61 crystals, our DFT code and VASP agreed within 0.05 eV on a centre and 1 point on a share nine times in ten, but another choice of orbitals often changes a share by 10 to 60% of itself, and typically moves a centre by 0.1 eV, or by 0.3 for an early metal's d and 0.7 for a metal's p."}, "notes": ["Our DFT code projects the states on free atoms' orbitals, made orthogonal by Löwdin's method, and our own script averages over energy, so counts and shares are approximate.", "A shell's centre is the mean energy of the middle 80% of its filled states, over all its element's atoms, and its marks are the means around their 10% and 90% points. Its count includes its share of the bonds, so a formally empty shell has one too.", "What a shell has below the lowest energy that is counted, as in the 2s bands of N, O and F, is left out, so its count can be short.", "Energies are from the valence-band top, and states are counted down to −12 eV, or −17 for Sn 5s. A shell may have gaps between its marks, so its centre is a mean and needn't be a level. Weight in a distant band can pull a mark far out, and the centre too.", "The shares of the highest filled and the lowest empty state are means over any states that are degenerate with them. Those within 0.3 eV can differ, since a flatter band nearby can outweigh that state.", "The empty d shell of Sr is projected on for the shares, and not for the counts.", "The d shell of Sr is wide enough to take in part of the neighbours' states, so its weight in the filled states can be too high.", "These states are calculated without spin–orbit coupling, which would split Sn 5p.", "The remaining notes are on the crystal's structure and ground state.", "The gap in r²SCAN is typically 20 to 30% too narrow, by our tests."], "caution": "Some of these results are doubtful; see the notes after them.", "values": {"filled_shells": {"Sn 5s": {"electrons_per_atom": 0.6, "centre_eV": -6.77, "lower_mark_eV": -9.2, "upper_mark_eV": -3.9}, "Sn 5p": {"electrons_per_atom": 0.9, "centre_eV": -4.09, "lower_mark_eV": -5.9, "upper_mark_eV": -1.9}, "Si 3p": {"electrons_per_atom": 0.9, "centre_eV": -3.77, "lower_mark_eV": -5.2, "upper_mark_eV": -2.0}, "O 2p": {"electrons_per_atom": 5.2, "centre_eV": -2.12, "lower_mark_eV": -5.2, "upper_mark_eV": -0.5}}, "shares_within_0.3_eV_of_the_valence_band_top_percent": {"O 2p": 97, "Sr 4d": 1, "the rest": 2}, "shares_within_0.3_eV_of_the_conduction_band_bottom_percent": {"Sn 5s": 32, "O 2p": 15, "Si 3p": 1, "the rest": 51}, "shares_of_the_highest_filled_state_percent": {"O 2p": 98, "Sr 4d": 1, "the rest": 2}, "shares_of_the_lowest_empty_state_percent": {"Sn 5s": 31, "O 2p": 12, "Si 3p": 1, "the rest": 56}}, "structure": {"cell": {"a": 6.823, "b": 9.149, "c": 7.228, "beta": 113.55}, "sites": [["Sr", "4e", 0, 0.3383, 0.25], ["Sn", "4a", 0, 0, 0], ["Si", "4e", 0, 0.686, 0.25], ["O", "4e", 0, 0.079, 0.25], ["O", "8f", 0.1, 0.2109, 0.6223], ["O", "8f", 0.1796, 0.4239, 0.9085]], "relaxed_in": "r²SCAN", "starting_structure": "a calculated one from the Alexandria database"}, "ground_state": {"method": "r²SCAN", "program": "our DFT code", "energy_above_hull_meV_per_atom": 7, "magnetic_order": "none"}, "notes_on_the_results": {"notes": ["The rest of the states lies in shells that aren't named, such as most elements' outer s, or in no orbital, as between the atoms. At the conduction-band bottom it is so large that the named shells are a poor description. Most metals' empty p shells aren't projected on, so their neighbours' counts and shares take in part of that weight."]}, "run_times": {"this_property": ["Our DFT code, r²SCAN single point with density of states, 2 runs (16 atoms, 100 k-points, 1,089-point k-mesh for the density of states): 23 to 26 s each on 16 vCPUs (AMD EPYC).", "Of these, the runs added for the analysis of the shells (methods run: r²SCAN) used 6.1 vCPU-minutes.", "Of these, the runs added for the analysis of the band edges (methods run: r²SCAN) used 6.9 vCPU-minutes.", "A calculation may also rest on runs that weren't added for it."]}}